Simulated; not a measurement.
{"formula": "Zr5Al3C", "space_group": "P6_3/mcm", "property": "Bader charges", "method": {"name": "r²SCAN, with Bader's analysis of the density", "program": "our DFT code", "known_error": "In our tests on over 100 crystals, our DFT code's and VASP's mean charges of an element differed by 0.01 e in the median, and by about 0.3 e at most, in perchlorates, where our DFT code's match a calculation with all the electrons."}, "notes": ["Sites are numbered by element in the order of the structure's list, and are given only where an element's atoms differ by 0.05 e or more.", "A Bader charge is not an oxidation state: in a salt it's usually smaller, and in an alloy it also counts how the atoms share the space.", "Our own script averages the atoms' charges, and gives any maximum of the density on a bond between two like atoms of a non-metal or metalloid to those atoms.", "Electrons between the atoms, as in an electride, count as an atom's unless the density has a maximum there."], "structure": {"cell": {"a": 8.306, "c": 5.646}, "sites": [["Zr", "4d", "1/3", "2/3", 0], ["Zr", "6g", 0.2232, 0, 0.25], ["Al", "6g", 0.5989, 0, 0.25], ["C", "2b", 0, 0, 0]], "relaxed_in": "r²SCAN", "starting_structure": "a calculated one from the Materials Project"}, "values": {"mean_charges_e": {"Zr": 1.17, "Al": -1.28, "C": -2.01}, "charges_of_unlike_sites_e": {"Zr1": 0.74, "Zr2": 1.45}, "mean_basin_volumes_Å3": {"Zr": 16.5, "Al": 24.2, "C": 13.8}}, "ground_state": {"method": "r²SCAN", "program": "our DFT code", "energy_above_hull_meV_per_atom": 61, "magnetic_order": "none"}, "run_times": {"this_property": ["Our DFT code, r²SCAN single point with Bader charges (18 atoms, 324 k-points): 23 s on 4 vCPUs (AMD EPYC)."]}}